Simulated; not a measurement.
{"formula": "CrCoP2", "space_group": "Pmn2_1", "property": "magnetic moments under pressure", "method": {"name": "r²SCAN, from cells of slightly less and more volume with the shape and atoms relaxed, at 0 K", "program": "dft", "known_error": "In our tests of r²SCAN on three strongly magnetic metals, the net moment's fall with pressure was within 12% of the measured one in two of them, but three times too small in YFe₂, and in 29 crystals whose d ln m/d ln V was 1 or more, another meta-GGA found no magnetic order in half, and typically differed by a factor of two in the rest."}, "notes": ["The remaining notes are on the crystal's structure and ground state.", "r²SCAN puts the magnetic metals Cr, Fe and Co too low in energy beside many of their compounds, so one that has been made can seem unstable, most of all where that element is among its competing phases.", "r²SCAN can give a metal moments that are too large, or that the real one lacks, and can choose the wrong order."], "caution": "The crystal's structure or ground state is in some doubt; see the notes after the results.", "structure": {"cell": {"a": 3.321, "b": 5.146, "c": 5.78}, "sites": [["Cr", "2a", 0, 0.2431, 0], ["Co", "2a", 0, 0.751, 0.0967], ["P", "2a", 0, 0.0684, 0.3776], ["P", "2a", 0, 0.5487, 0.7211]], "relaxed_in": "r²SCAN", "starting_structure": "a calculated one from the Open Quantum Materials Database"}, "values": {"log_moment_slope_with_log_volume": 1.63, "hydrostatic_bulk_modulus_GPa": 150}, "ground_state": {"method": "r²SCAN", "program": "dft", "energy_above_hull_meV_per_atom": 47, "magnetic_order": "ferromagnetic", "kind_of_order_is_decided_in_this_method": false}, "notes_on_the_results": {"notes": ["With 2% less and more volume (steps of 0.02 in ln V), and the shape and atoms relaxed, in the same magnetic order, the pressure changes by +3.15 and −2.86 GPa, which is a bulk modulus of 150 GPa. Each 1% of volume changes a by 0.45%, b by 0.28% and c by 0.27%.", "The integral of the spin density's size, which is 0.71 μB per atom, changes by −3.20% when squeezed and by +3.32% when stretched, so d ln m/d ln V is 1.63. The net moment changes by −0.035 and +0.033 μB per formula unit.", "The remaining notes are on the crystal's structure and ground state.", "Another structure of this formula, one built by analogy with a form of MnCoP₂, in space group Pmc2_1, lies 14 meV per atom below the crystal.", "The magnetic order is undecided, since the lowest states are too close to rank with confidence."]}, "run_times": {"this_property": ["r²SCAN relaxation in a fixed cell, 6 runs (8 atoms, 840 k-points, spin-polarised): from 13 s (2 steps) to 62 s (5 steps) on 16 vCPUs, summing to 3.6 min."]}}